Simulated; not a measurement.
{"material": "amorphous Ge₅₀Sb₁₁Se₃₉", "nominal_atomic_percent": {"Ge": 50.0, "Sb": 11.0, "Se": 39.0}, "how_its_cells_were_made": "A learned potential (a NEP) cooled 6 melts of about 100 atoms (starting temperature 1200 K) at 0.7 K/ps, under 0.3 GPa, and another, PET-MAD, annealed them. VASP, in r²SCAN+rVV10 without spin, then relaxed each glass's atoms and volume at 0 K. The melts were cooled under a load, which was chosen to bring six trial glasses near their measured densities. So fast a quench leaves more disorder than a real glass has, and the composition may really crystallise or unmix.", "cell": "Number 3 of 6. One cell's values scatter about the glass's.", "atoms_in_the_cell": {"Ge": 49, "Sb": 10, "Se": 38}, "structure": {"method": "A learned potential's quench, last relaxed in r²SCAN+rVV10 by our DFT code.", "cubic_cell_side_angstrom": 13.633, "positions_angstrom": {"Ge": [[4.92, 6.1, 12.21], [12.6, 10.73, 1.65], [10.48, 4.06, 13.51], [10.69, 0.3, 11.52], [2.05, 1.75, 0.22], [5.37, 2.15, 9.29], [0.3, 7.51, 3.49], [1.15, 0.47, 3.65], [10.13, 1.06, 4.76], [2.36, 9.57, 0.32], [7.45, 7.49, 9.89], [7.15, 10.73, 10.31], [7.22, 2.61, 13.06], [4.13, 3.57, 6.37], [12.17, 6.15, 2.57], [7.91, 2.37, 6.72], [10.33, 2.83, 3.05], [12.79, 13.16, 2.32], [11.65, 4.5, 4.32], [9.32, 12.3, 12.71], [5.0, 11.15, 5.39], [9.19, 8.62, 7.85], [12.29, 7.11, 7.49], [10.33, 9.67, 1.55], [3.88, 8.44, 3.6], [13.38, 10.87, 5.76], [0.37, 9.94, 3.46], [11.1, 1.12, 1.45], [13.26, 1.6, 8.6], [11.49, 9.32, 10.93], [4.14, 0.45, 7.8], [4.68, 10.73, 9.66], [12.21, 1.64, 12.89], [9.17, 11.41, 5.36], [1.3, 8.95, 6.45], [9.99, 7.33, 2.51], [8.93, 2.12, 11.23], [1.63, 13.6, 7.84], [3.38, 7.79, 11.06], [2.4, 6.68, 2.68], [8.93, 11.27, 2.78], [9.34, 5.58, 4.41], [7.42, 4.69, 0.9], [5.07, 2.39, 11.73], [12.42, 3.11, 10.59], [11.3, 4.52, 6.95], [2.1, 4.14, 9.8], [9.81, 9.88, 12.69], [9.11, 13.27, 1.32]], "Sb": [[6.61, 8.35, 3.39], [2.86, 10.72, 2.64], [12.96, 5.19, 0.22], [7.71, 3.67, 3.38], [0.08, 10.51, 12.85], [6.8, 0.98, 1.51], [0.77, 3.12, 4.51], [12.8, 10.76, 8.85], [3.03, 4.07, 2.85], [5.23, 12.59, 0.16]], "Se": [[10.14, 4.22, 10.97], [1.82, 12.55, 5.48], [10.42, 2.05, 6.95], [3.75, 8.88, 6.03], [2.15, 7.17, 0.35], [6.93, 5.42, 11.08], [4.73, 5.08, 4.68], [5.49, 6.07, 0.97], [9.18, 6.29, 0.34], [0.8, 6.71, 5.71], [1.45, 1.78, 10.36], [1.68, 11.54, 9.2], [7.13, 12.71, 11.79], [11.67, 13.36, 9.4], [11.21, 8.92, 6.13], [9.0, 5.59, 6.81], [10.61, 7.48, 9.65], [11.61, 12.84, 4.67], [1.84, 3.44, 6.99], [0.58, 8.32, 8.71], [5.36, 4.29, 8.25], [5.64, 12.15, 7.63], [5.04, 8.22, 9.22], [7.69, 1.4, 9.13], [7.59, 9.03, 12.06], [13.56, 5.18, 10.5], [12.96, 8.05, 12.37], [7.05, 9.65, 5.65], [3.9, 0.3, 11.99], [4.21, 9.72, 12.45], [0.32, 13.63, 13.37], [6.72, 10.56, 2.02], [3.1, 0.62, 2.24], [3.45, 4.09, 12.24], [9.16, 10.98, 9.05], [7.93, 0.14, 5.18], [0.32, 3.16, 1.64], [4.72, 1.39, 5.66]]}}, "density": {"method": "The volume that VASP's r²SCAN+rVV10 gave after the learned potential's quench.", "known_error": "It was about 4% under the measured density in 32 chalcogenide glasses and films.", "g_per_cm3": 5.1}, "thermal_conductivity": {"method": "Calculated by the harmonic theory of Allen and Feldman, in r²SCAN+rVV10 without spin, by our plane-wave PAW DFT code. That relaxed the cell's atoms again at its volume, to 0.003 eV/Å, and found its force constants by perturbation theory, at 300 eV and Γ. They were interpolated to 4×4×4 wavevectors, with the long-ranged forces of the Born charges. A mode's diffusivity sums its couplings to the others by the heat flux, and we gave that sum's delta function a Gaussian's standard deviation of 0.42 meV, which is four spacings of the lower half of the modes. The modes have Bose–Einstein statistics, and the structure is frozen at every temperature. Anharmonicity, the long free paths of sound waves, any electrons' heat and a film's interfaces are left out.", "known_error": "It usually reads low, and it failed its check on changes. For about 35 chalcogenide glasses and films at room temperature, it gave a median of about 0.75 of the measured value, and 0.6 to 1.15 for eight in ten. Most bulk selenides read about 0.7, as did Ge₂Sb₂Te₅, the best-measured film, while one laboratory's films and two Te-rich glasses mostly read high. It followed the changes among bulk Ge–Ga–Se glasses, but among like tellurides it did worse than assuming none. Other temperatures are unchecked, and many such glasses soften or crystallise below 600 K.", "at_300_k_w_per_m_k": 0.214, "along_x_y_and_z_at_300_k_w_per_m_k": [0.215, 0.21, 0.217], "by_temperature_w_per_m_k": {"100 K": 0.189, "150 K": 0.203, "200 K": 0.209, "250 K": 0.212, "300 K": 0.214, "400 K": 0.216, "500 K": 0.217, "600 K": 0.217}}, "dielectric_response": {"method": "Perturbation theory in r²SCAN+rVV10 by our DFT code, on one shifted k-point, with the ions' part from the harmonic modes at Γ. One soft mode can dominate that part in a cell.", "known_error": "These weren't checked against measurements, and defect levels in a quenched cell's gap can inflate them. In 99 chalcogenide cells the electronic constant was a median 6% above that of a method in VASP, and the static one 9%. In this cell, the program warned that the k-points may be too few for this response.", "electronic_dielectric_constant": 18.1, "static_dielectric_constant": 35.4, "mean_born_charges_e": {"Ge": 1.54, "Sb": 1.52, "Se": -2.39}}, "run_times": ["r²SCAN+rVV10 relaxation, perturbation theory with a field and Allen–Feldman sums in our DFT code (97 atoms): 634 s on 16 vCPUs (AMD EPYC)."]}